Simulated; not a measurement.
{"title": "Selective deposition: binding and first reactions of CCTBA [dicobalt hexacarbonyl tert-butylacetylene] on amorphous SiO₂ with 4.1 OH per nm²", "notation": "A star marks what is bound to the surface. ·H marks a molecule or ligand that has taken up a hydrogen. CO is carbonyl.", "series": [{"series": "Selective deposition: CCTBA [dicobalt hexacarbonyl tert-butylacetylene] on each surface", "what_changes": "the surface"}, {"series": "Selective deposition: each precursor on amorphous SiO₂ with 4.1 OH per nm²", "what_changes": "the precursor"}], "method": {"slab": "The slab was cut from a glass that the learned potential PET-MAD-S 1.6 quenched from the melt, and that r²SCAN+rVV10 relaxed to zero stress. Its lower part is held, and the cut bonds there are capped with H or OH. That potential chose which silanols to condense, and annealed the top, and r²SCAN+rVV10 then chose among several forms. For this record DFT relaxed all but the 34 held atoms of the slab's 101 (Si₂₉H₁₂O₆₀), in a periodic cell of 12.05 by 12.04 Å at 91° (1.45 nm²) that is 32.5 Å high.", "dft": "Plane-wave PAW DFT in our DFT code, with a cutoff of 540 eV (around which the plane waves fade out), the Γ point alone, Gaussian smearing of 0.01 eV and a dipole correction. Each gas is one molecule in a box, at the same cutoff. Structures were converged on r²SCAN+rVV10's own forces, to 0.03 eV/Å unless a doubt says otherwise, by our optimiser, in which a learned potential only chooses the next point. Each energy is then a single point with a search for lower electronic states, magnetic ones included. The values in HSE06-D3(BJ), optB88-vdW, rev-vdW-DF2 and ωB97M-V are such single points on r²SCAN+rVV10's structures, and not those methods' own minima or saddles.", "search_for_poses": "Poses of the whole molecule were proposed by the learned potential PET-MAD-S 1.6.0 and another learned potential, from 240 starts and by brief heating. DFT relaxed 7 of the lowest. The bound state is the lowest that stayed whole, of those and of the reactions' own starts, and a lower one may exist.", "search_for_reactions": "The sorts of reaction were chosen by rule, from the molecule's groups and the face's sites. Each was searched with the potential PET-MAD (PET-MAD-S 1.6, learned from r²SCAN without spin), with D3(BJ) added, from many docked starts at a few sites of each kind and from the lowest poses, by climbing from half-made bonds and by driving them. A second search with a learned potential proposed further paths. DFT followed the likeliest paths of the likeliest sorts, going by their tops and by how firmly their products are held. A product is its own path's, and a lower one may lie at another site. A saddle has a negative curvature in DFT, and was followed down on both sides. No barrier was searched for between the gas, the bound state and a path's own start. A lower path, or another reaction altogether, may exist.", "warnings": "The optimiser's points go through the program's interface for dynamics, which can warn of a trajectory's energy whenever the search jumps to an unrelated structure. A real change of electronic state at a given structure shows against its single point, and is then listed as a doubt.", "states": "All of these are r²SCAN+rVV10's, unless a key names another method. An atom's number is its place in the cell, and a bonded neighbour is any atom within about 1.3 times the sum of the covalent radii, which at a saddle can be a mere contact. Energies count from the surface before the step, with any arriving gas far away. An imaginary wavenumber is from DFT's curvature along a direction that the optimiser's model gave, so its size is a lower limit. Atoms' moments are Hirshfeld's. A slab's gap and edges are those of the whole thin slab at its k-points, surface states and underside included, so they aren't the material's own. Where a molecule has no bound empty level, its LUMO is a state of its box. The dipole is the whole cell's, and is positive where its positive end is on top. Positions are those of the molecule and the atoms that hold it, with the vacuum along +z."}, "known_errors": ["This method's transition states missed our check against measurements: r²SCAN+rVV10 put 18 of 19, mostly of small molecules on silicon and metals, lower against the gas than experiments do, and was off by 0.38 eV on average (76% of their mean size, or 3.7 decades in a rate at 250 °C), and rev-vdW-DF2 by 0.30 eV (59%). A second check judged r²SCAN+rVV10's mean errors by pass marks that we fixed beforehand. Its measurements are mostly of small molecules, and its desorptions mostly of weakly bound ones, near 200 K. The 55 free-energy barriers to desorption from metals were 22% off, mostly too high, which passes, but is no better than guessing one value for all (rev-vdW-DF2 was 30% off, mostly too low, and misses). Without Au and Ag r²SCAN+rVV10's error is 32%, which would miss. The 31 on bare oxides and graphite were 18% off, which passes (rev-vdW-DF2 was 29% off, and misses). The 20 prefactors of desorption were 1.5 decades off, mostly too high, which only just passes, but is no better than guessing one value for all. The 16 free-energy barriers to a first reaction on metals were 26% off, mostly too low, which misses (rev-vdW-DF2 was 26% off, mostly too low, and misses). The 14 free-energy barriers to a layer's decomposition on metals were 51% off, mostly too high, which misses, and is no better than guessing one value for all (rev-vdW-DF2 was 50% off, and misses). The worst was four times too high, in a perfect layer that left its fragments no free site, and 3 more layers gave no value. The 10 chances that a precursor reacts at a collision were 4.2 decades off, too high in 8, which misses, and is no better than guessing one value for all (rev-vdW-DF2 was 4.0 decades off, too high in 8, and misses). About half of those references are our estimates from the dose that saturates a face, whereas the calculation is for its best site. The 12 chances that H₂ or CH₄ reacts at a collision with a metal were 1.6 decades off, too high in 12, which passes (rev-vdW-DF2 was 1.0 decades off, too high in 10, and passes). The 43 full layers' densities were 27% off, which misses. On metals the outcome was right for 42 of 43 molecules that react on heating, and 18 of 27 that leave whole, which misses. Another 5 of its slowest cases hadn't ended. No rate was checked for a precursor of Mo, Ru or Hf, on a native oxide, or for any precursor on a layer.", "In r²SCAN+rVV10, 39 bound states moved by 0.02 eV on average (1% of the binding), and by 0.2 eV at most. The tops of 34 fastest reactions moved by 0.11 eV (11% of the barrier): four were lower by 0.1 to 0.5 eV, and three were higher, the worst by 0.8 and 1.2 eV. Once a slower reaction's top fell by 0.5 eV, which made it the fastest. Both searches share their potentials and their rules for sites, so they can miss the same path.", "Four cases with cobalt's spin, three of them on its oxide, were repeated in VASP as r²SCAN+rVV10 single points. Of their 14 energies, 12 agree within 0.03 eV (by 1% of their mean size, on average). The other two are 0.4 and 1.1 eV higher in VASP (32% and 24%), which kept another spin in the first, and probably another electronic state in the second. Two repeats on the metal didn't finish.", "Outside the rates, energies are electronic ones, extrapolated to no smearing, with no zero-point, thermal or entropy terms and no spin–orbit coupling. They hold for this slab and coverage, and the slab's size wasn't varied for this case.", "The face is one ideal slab, without steps, defects or impurities other than any that its description names, and it carries one such molecule in each cell.", "These are calculated steps on ideal slabs, and no forecast of whether or where a film grows, even where the methods agree. A rule that we built on such steps called 22 of 50 published cases of selective deposition rightly (44%), where always saying “no selectivity” gets 25.", "The SiO₂ slab isn't in its lowest form. The values here count from the slab as it was prepared, unless they say otherwise."], "doubts": ["This is one patch of 1.5 nm² of one glass, whose sites differ from each other and from other patches'. It has strained small rings, and hollows about 5 Å deep."], "binding": {"value": {"quantity": "adsorption energy, which is negative where it binds. With its sign turned it's the barrier to desorption, if none lies in the way of adsorption", "eV": {"r²SCAN+rVV10": -1.11, "HSE06-D3(BJ)": -1.17, "optB88-vdW": -1.36, "rev-vdW-DF2": -0.89, "ωB97M-V": -1.16}, "agreement": "The slab's 5 methods with dispersion agree on the sign, and span 0.47 eV, or 42% of r²SCAN+rVV10's value."}, "relaxed_poses_above_the_lowest_in_r²SCAN+rVV10_eV": "0.00, 0.07, 0.12, 0.13, 0.14, 0.15, 0.24. These are the relaxations' own energies, before any search for a lower magnetic state.", "held_by": "2 hydrogen bonds between its O and the face's H", "shortest_distances_Å": {"its O to the face's H": 2.08}, "states": {"the surface alone": {"bonded_neighbours_Å": {"H93": "O92 0.96", "H99": "O98 0.98"}, "bader_charges_e": {"H93": 0.61, "H99": 0.66}, "gap_eV": {"r²SCAN+rVV10": 6.22, "HSE06-D3(BJ)": 7.34}, "band_edges_from_the_vacuum_eV": {"r²SCAN+rVV10": {"highest_filled": -8.15, "lowest_empty": -1.93}, "HSE06-D3(BJ)": {"highest_filled": -9.09, "lowest_empty": -1.75}}, "dipole_e_Å": -0.49}, "the free molecule": {"bonded_neighbours_Å": {"Co108": "C113 1.75, C109 1.78, C111 1.78, C107 1.94, C106 1.97, Co115 2.45", "O119": "C118 1.14", "O121": "C120 1.14"}, "bader_charges_e": {"Co108": 0.66, "O119": -1.19, "O121": -1.19}, "homo_lumo_gap_eV": {"r²SCAN+rVV10": 2.75, "HSE06-D3(BJ)": 3.96}}, "the bound molecule": {"bonded_neighbours_Å": {"H93": "O92 0.96", "H99": "O98 0.96", "Co108": "C113 1.75, C111 1.78, C109 1.78, C107 1.94, C106 1.96, Co115 2.45", "O119": "C118 1.15", "O121": "C120 1.15"}, "bader_charges_e": {"H93": 0.63, "H99": 0.64, "Co108": 0.67, "O119": -1.22, "O121": -1.21, "sum over the atoms from the gas": 0.0}, "gap_eV": {"r²SCAN+rVV10": 2.75, "HSE06-D3(BJ)": 3.92}, "dipole_e_Å": -0.62}}, "vibrations": {"method": "r²SCAN+rVV10, harmonic, with imaginary wavenumbers written as negative", "moving_atoms": "C12H11Co2O6", "zero_point_energy_less_the_reactants_eV": 0.03, "wavenumbers_per_cm": [3676, 3234, 3126, 3121, 3112, 3107, 3103, 3099, 3030, 3026, 3023, 2129, 2090, 2070, 2059, 2031, 2012, 1559, 1505, 1495, 1492, 1477, 1475, 1466, 1407, 1377, 1373, 1240, 1218, 1207, 1039, 1036, 953, 940, 932, 905, 888, 876, 790, 779, 628, 624, 588, 580, 575, 565, 563, 553, 538, 535, 528, 510, 505, 502, 492, 473, 472, 450, 445, 427, 422, 398, 389, 378, 349, 344, 321, 300, 273, 269, 249, 219, 181, 156, 148, 131, 126, 123, 107, 99, 97, 94, 92, 88, 81, 75, 65, 59, 41, 33, 28, 26, 20]}, "positions_Å": "O92 -0.72 0.98 15.73; H93 -0.46 0.28 16.33; O98 7.35 2.82 16.10; H99 7.17 2.45 16.97; C102 3.09 6.62 17.00; C103 3.92 5.36 16.70; C104 4.42 5.40 15.25; C105 5.12 5.32 17.65; C106 3.02 4.18 16.86; C107 1.89 3.63 16.37; Co108 1.92 3.40 18.29; C109 3.07 3.32 19.65; O110 3.81 3.27 20.52; C111 0.69 2.15 18.57; O112 -0.10 1.34 18.74; C113 0.95 4.79 18.73; O114 0.29 5.68 19.03; Co115 3.23 2.24 16.58; C116 3.82 2.28 14.93; O117 4.18 2.35 13.85; C118 4.69 1.88 17.52; O119 5.64 1.65 18.12; C120 2.32 0.71 16.58; O121 1.74 -0.27 16.62; H122 3.67 7.51 16.74; H123 2.83 6.68 18.06; H124 2.16 6.63 16.43; H125 3.60 5.29 14.54; H126 4.93 6.35 15.07; H127 5.14 4.60 15.07; H128 4.79 5.32 18.70; H129 5.72 4.43 17.47; H130 5.75 6.19 17.49; H131 1.08 3.79 15.67"}, "notes_on_the_binding": ["In ωB97M-V the atoms' moments differ much from r²SCAN+rVV10's in the free molecule and the bound molecule."], "reactions": [{"sort": "loss of its CO to the gas", "equation": "CCTBA → Co₂(CO)₅(C₆H₁₀)* + CO", "outcome": "All the structures that it had calculated, on any proposed path, were then linked to their near neighbours. The top that is given is the highest structure on the lowest such chain from the whole molecule to a product of this sort, perhaps at another site. That product lies at about +0.4 eV in r²SCAN+rVV10, but the products that are given are the first search's. Any doubts or notes on a saddle or a path are the first search's. The product has a lower form, which DFT relaxed from another start, and the way to it wasn't calculated.", "doubts": ["Its top is the highest structure on the lowest way through all that DFT's search calculated, and may be no true saddle.", "Some of these results are doubtful; see the notes after them."], "values": [{"quantity": "barrier, from the bound molecule to the approximate top", "eV": {"r²SCAN+rVV10": 1.8, "HSE06-D3(BJ)": 1.52, "optB88-vdW": 1.62, "rev-vdW-DF2": 1.57, "ωB97M-V": 1.48}, "agreement": "The slab's 5 methods with dispersion span 0.32 eV, or 18% of r²SCAN+rVV10's value."}, {"quantity": "energy of the approximate top, from the reactants apart", "eV": {"r²SCAN+rVV10": 0.69, "HSE06-D3(BJ)": 0.36, "optB88-vdW": 0.26, "rev-vdW-DF2": 0.68, "ωB97M-V": 0.32}, "agreement": "The slab's 5 methods with dispersion agree on the sign, and span 0.43 eV, or 62% of r²SCAN+rVV10's value."}, {"quantity": "reaction energy with all the products on the surface, from the reactants apart", "eV": {"r²SCAN+rVV10": 0.4, "HSE06-D3(BJ)": 0.27, "optB88-vdW": 0.08, "rev-vdW-DF2": 0.5, "ωB97M-V": 0.13}, "agreement": "The slab's 5 methods with dispersion agree on the sign, and span 0.42 eV, or 105% of r²SCAN+rVV10's value."}, {"quantity": "reaction energy with the by-product in the gas, from the reactants apart", "eV": {"r²SCAN+rVV10": 0.64, "HSE06-D3(BJ)": 0.54, "optB88-vdW": 0.42, "rev-vdW-DF2": 0.72, "ωB97M-V": 0.4}, "agreement": "The slab's 5 methods with dispersion agree on the sign, and span 0.32 eV, or 50% of r²SCAN+rVV10's value."}, {"quantity": "the same, with the product in its settled form", "eV": {"r²SCAN+rVV10": 0.29, "HSE06-D3(BJ)": 0.12, "optB88-vdW": -0.07, "rev-vdW-DF2": 0.41, "ωB97M-V": -0.03}, "agreement": "The slab's 5 methods with dispersion disagree on the sign, and span 0.48 eV, or 166% of r²SCAN+rVV10's value."}, {"quantity": "desorption energy of the by-product, which includes the surface's relaxation afterwards, with no barrier searched for", "eV": {"r²SCAN+rVV10": 0.25, "HSE06-D3(BJ)": 0.27, "optB88-vdW": 0.34, "rev-vdW-DF2": 0.21, "ωB97M-V": 0.27}, "agreement": "The slab's 5 methods with dispersion agree on the sign, and span 0.13 eV, or 52% of r²SCAN+rVV10's value."}], "notes": ["HSE06-D3(BJ)'s values are less sure, since the program warned of the settled product (dispersion reference change).", "In HSE06-D3(BJ) the atoms' moments differ much from r²SCAN+rVV10's in the saddle, the path's end and the surface after the step.", "In ωB97M-V the atoms' moments differ much from r²SCAN+rVV10's in the arriving gas, the path's start, the saddle, the path's end, the surface after the step and the settled product."], "states": [{"state": "the approximate top", "lengths_Å": {"Co108–O94": 3.87, "Co108–C113": 3.62}, "bonded_neighbours_Å": {"O94": "H95 0.97, Si72 1.61", "Co108": "C109 1.71, C111 1.76, C107 1.91, C106 2.02, Co115 2.32", "C113": "O114 1.13"}, "bader_charges_e": {"O94": -1.48, "Co108": 0.65, "C113": 1.2}, "gap_eV": {"r²SCAN+rVV10": 2.14, "HSE06-D3(BJ)": 3.25}, "dipole_e_Å": -0.53}, {"state": "the path's end", "is": "a minimum", "energy_eV": 0.4, "lengths_Å": {"Co108–O98": 2.09, "Co108–C109": 5.43}, "bonded_neighbours_Å": {"O98": "H99 1.00, Si74 1.62, Co108 2.09", "Co108": "C113 1.73, C111 1.76, C107 1.91, C106 1.94, O98 2.09, Co115 2.43", "C109": "O110 1.13"}, "bader_charges_e": {"O98": -1.48, "Co108": 0.74, "C109": 1.21}, "gap_eV": {"r²SCAN+rVV10": 2.62, "HSE06-D3(BJ)": 3.62}, "dipole_e_Å": -0.67}, {"state": "the surface after the step", "is": "a minimum", "lengths_Å": {"Co108–O98": 2.09}, "bonded_neighbours_Å": {"O98": "H99 0.99, Si74 1.62, Co108 2.09", "Co108": "C113 1.73, C111 1.76, C107 1.91, C106 1.94, O98 2.09, Co115 2.43"}, "bader_charges_e": {"O98": -1.48, "Co108": 0.74}, "gap_eV": {"r²SCAN+rVV10": 2.62, "HSE06-D3(BJ)": 3.62}, "band_edges_from_the_vacuum_eV": {"r²SCAN+rVV10": {"highest_filled": -5.65, "lowest_empty": -3.02}, "HSE06-D3(BJ)": {"highest_filled": -6.09, "lowest_empty": -2.47}}, "dipole_e_Å": -0.66}, {"state": "the settled product", "bonded_neighbours_Å": {"O98": "H99 0.99, Si74 1.62, Co108 2.14", "Co108": "C113 1.73, C111 1.78, C107 1.89, C106 1.93, O98 2.14, Co115 2.47"}, "bader_charges_e": {"O98": -1.48, "Co108": 0.76}, "gap_eV": {"r²SCAN+rVV10": 2.71, "HSE06-D3(BJ)": 3.71}, "dipole_e_Å": -0.63}], "positions_Å": {"the approximate top": "Si72 8.25 6.39 14.73; O94 7.10 7.30 15.41; H95 7.05 8.25 15.25; C102 1.34 4.15 18.36; C103 1.60 5.47 19.10; C104 0.30 6.30 19.14; C105 2.09 5.19 20.52; C106 2.60 6.26 18.32; C107 3.02 6.53 17.10; Co108 4.59 6.07 18.09; C109 4.86 4.41 17.78; O110 5.01 3.27 17.65; C111 5.78 6.28 19.38; O112 6.51 6.40 20.25; C113 5.26 4.97 14.71; O114 4.39 5.19 14.03; Co115 3.39 8.03 18.36; C116 2.06 9.13 17.98; O117 1.19 9.84 17.76; C118 3.53 8.32 20.10; O119 3.62 8.51 21.22; C120 4.83 8.86 17.74; O121 5.80 9.38 17.42; H122 0.58 3.57 18.90; H123 2.25 3.54 18.32; H124 0.98 4.34 17.35; H125 -0.05 6.52 18.14; H126 -0.47 5.73 19.67; H127 0.46 7.24 19.68; H128 3.03 4.64 20.50; H129 2.25 6.12 21.07; H130 1.35 4.60 21.05; H131 2.73 6.42 16.06", "the surface after the step": "Si72 8.25 6.46 14.72; O94 7.12 7.38 15.38; H95 7.04 8.33 15.19; O98 7.26 2.84 16.09; C102 4.74 4.66 20.24; C103 5.83 4.62 19.16; C104 5.26 5.17 17.85; C105 7.02 5.49 19.60; C106 6.31 3.20 19.02; C107 6.85 2.22 19.76; Co108 7.67 2.22 18.04; C111 8.56 0.72 17.82; O112 9.21 -0.23 17.78; C113 9.07 3.20 18.33; O114 10.03 3.80 18.55; Co115 5.45 1.45 18.65; C116 4.22 1.30 19.89; O117 3.42 1.18 20.70; C118 4.53 1.91 17.21; O119 3.91 2.21 16.30; C120 5.85 -0.26 18.40; O121 6.09 -1.36 18.20; H122 4.41 5.69 20.40; H123 5.11 4.27 21.19; H124 3.87 4.07 19.94; H125 4.39 4.59 17.53; H126 4.96 6.21 17.98; H127 6.01 5.14 17.06; H128 7.48 5.09 20.51; H129 7.77 5.54 18.82; H130 6.67 6.50 19.80; H131 7.20 2.00 20.76"}, "notes_on_the_results": {"doubts": ["Its top has no imaginary vibration among the atoms that were moved, so it's very flat, or needs more of the face to move.", "At the saddle none of the step's own bonds is clearly forming or breaking: each is either well beyond a bond's length or little changed by the unstable mode, in which C109 moves most. So it's either a very loose saddle or that of another motion on the way, such as a group's turning. Values that rest on it are this path's, and a better path may lie lower."]}}, {"sort": "addition of the face's O–H to its C₆H₁₀ ligand and its Co2", "equation": "O–H* + CCTBA → O–Co₂(CO)₆(C₆H₁₀·H)*", "reacting_bonds": {"where_the_path's_search_began": "at an OH bonded to one Si, with that group's own hydrogen", "bonds_to_form": ["H99–C107", "Co108–O98"], "bonds_to_break": ["O98–H99"], "bonds_free_to_break_or_stay": ["Co108–C107"]}, "outcome": "One saddle was found on the path.", "reference": "Its energies count from another form of the surface, 0.02 eV below the prepared one in r²SCAN+rVV10, unlike the binding's. A barrier from the bound molecule, and the rates, take each state from its own form of the surface, and the plain difference of the two states' energies is 0.02 eV smaller.", "values": [{"quantity": "barrier, from the bound molecule to the highest saddle", "eV": {"r²SCAN+rVV10": 1.46, "HSE06-D3(BJ)": 1.33, "optB88-vdW": 1.4, "rev-vdW-DF2": 1.36, "ωB97M-V": 1.25}, "agreement": "The slab's 5 methods with dispersion span 0.21 eV, or 14% of r²SCAN+rVV10's value."}, {"quantity": "energy of the highest saddle, from the reactants apart", "eV": {"r²SCAN+rVV10": 0.35, "HSE06-D3(BJ)": 0.16, "optB88-vdW": 0.04, "rev-vdW-DF2": 0.47, "ωB97M-V": 0.09}, "agreement": "The slab's 5 methods with dispersion agree on the sign, and span 0.43 eV, or 123% of r²SCAN+rVV10's value."}, {"quantity": "reaction energy with all the products on the surface, from the reactants apart", "eV": {"r²SCAN+rVV10": -0.41, "HSE06-D3(BJ)": -0.52, "optB88-vdW": -0.7, "rev-vdW-DF2": -0.23, "ωB97M-V": -0.64}, "agreement": "The slab's 5 methods with dispersion agree on the sign, and span 0.47 eV, or 115% of r²SCAN+rVV10's value."}], "notes": ["In ωB97M-V the atoms' moments differ much from r²SCAN+rVV10's in the arriving gas and the path's start."], "states": [{"state": "the saddle", "is": "a saddle", "energy_eV": 0.35, "lengths_Å": {"H99–C107": 1.13, "Co108–O98": 2.93, "O98–H99": 1.9, "Co108–C107": 2.15}, "angles_deg": {"O98–H99–C107": 163, "Co108–C107–H99": 63, "H99–O98–Co108": 41, "C107–Co108–O98": 70}, "imaginary_wavenumber_per_cm": 76, "bonded_neighbours_Å": {"O98": "Si74 1.57", "H99": "C107 1.13", "C107": "H131 1.09, H99 1.13, C106 1.40, Co115 2.02, Co108 2.15", "Co108": "C109 1.73, C113 1.77, C111 1.84, C106 1.90, C107 2.15, Co115 2.45"}, "bader_charges_e": {"O98": -1.54, "H99": 0.14, "C107": -0.27, "Co108": 0.77, "sum over the atoms from the gas": 0.72}, "gap_eV": {"r²SCAN+rVV10": 2.38, "HSE06-D3(BJ)": 3.65}, "dipole_e_Å": 0.01}, {"state": "the path's end", "is": "a minimum", "energy_eV": -0.41, "lengths_Å": {"H99–C107": 1.08, "Co108–O98": 2.03, "O98–H99": 2.21, "Co108–C107": 2.78}, "bonded_neighbours_Å": {"O98": "Si74 1.59, Co108 2.03", "H99": "C107 1.08", "C107": "H99 1.08, H131 1.09, C106 1.39, Co115 2.16", "Co108": "C109 1.76, C113 1.77, C111 1.82, C106 1.97, O98 2.03, Co115 2.49"}, "bader_charges_e": {"O98": -1.49, "H99": 0.09, "C107": -0.11, "Co108": 0.88, "sum over the atoms from the gas": 0.67}, "gap_eV": {"r²SCAN+rVV10": 2.37, "HSE06-D3(BJ)": 3.62}, "dipole_e_Å": -0.34, "other_bonds_since_the_reactants": "C109–Co115 formed"}]}], "rates": {"about": "Rates are by transition-state theory, from each named method's energies on r²SCAN+rVV10's structures, with a value for each temperature. The spread is the range of the methods' logarithms. rev-vdW-DF2 and optB88-vdW are close kin, so their agreement shows little. Gases are ideal, with their translation, rigid rotation, symmetry number and spin. Calculated vibrations are r²SCAN+rVV10's harmonic ones, of the whole molecule and of the surface's light atoms that it engages. A small imaginary one counts as real, and any under 50 cm⁻¹ is raised to that. Estimated vibrations come from a rule of ours, which turns a gas's rigid motions into soft vibrations and is fitted to calculated ones, so their prefactors are only typical ones. On 919 calculated states, most of them outside that fit, it misses the free energy's thermal part by 12% on average (about 13-fold in a rate at 280 °C), and by far more with bulky ligands, so it's shifted to match a like calculated state where there is one. Every site is taken to cover 0.2 nm², to match the calculated one, to ignore its neighbours and to trap each molecule that strikes it while it's empty. Desorption follows from that by detailed balance. “At once” marks a constant over kT/h, about 10¹³ s⁻¹, where this theory fails and no spread is given. A reaction's rate is how fast an unreacted site is converted for good, if that were its only reaction. A product can fall back until its by-product leaves, or until a further step uses it up, which is assumed to take a second. Only the time that a site spends unreacted is counted, so a rate can exceed that step's. The rate includes the wait for a molecule, so it can't exceed the collisions, and methods that all reach that limit may still differ on the barrier. Tunnelling, other conformers and a weakly bound molecule's free gliding are left out, so the spread isn't the whole error. These are single steps on an ideal face, and not rates of growth.", "celsius": [150, 250, 350, 450], "gas_pressure_Pa": 10, "log10_collisions_with_a_site_per_second": [4.1, 4.1, 4.0, 4.0], "the_whole_molecule": {"vibrations": "calculated", "entropy_of_adsorption_J_per_mol_K_at_250_C_and_1_bar": -223, "desorption": {"log10_prefactor_per_second_at_250_C": 19.5, "arrhenius_activation_energy_eV_at_250_C": {"r²SCAN+rVV10": 0.99, "rev-vdW-DF2": 0.78, "optB88-vdW": 1.24, "HSE06-D3(BJ)": 1.05, "ωB97M-V": 1.04}, "log10_rate_constant_per_second": {"r²SCAN+rVV10": [7.7, 9.9, 11.5, 12.5], "rev-vdW-DF2": [10.2, 12.0, "at once", "at once"], "optB88-vdW": [4.7, 7.5, 9.4, 10.8], "HSE06-D3(BJ)": [7.0, 9.4, 11.0, 12.1], "ωB97M-V": [7.1, 9.5, 11.1, 12.2], "spread": [5.5, 4.5, null, null]}}, "log10_share_of_sites_taken_if_it_did_not_react": {"r²SCAN+rVV10": [-3.5, -5.9, -7.4, -8.5], "rev-vdW-DF2": [-6.1, -7.9, -9.2, -10.0], "optB88-vdW": [-0.7, -3.5, -5.4, -6.8], "HSE06-D3(BJ)": [-2.8, -5.3, -6.9, -8.1], "ωB97M-V": [-2.9, -5.4, -7.0, -8.2], "spread": [5.4, 4.4, 3.8, 3.2]}}, "reactions": [{"equation": "CCTBA → Co₂(CO)₅(C₆H₁₀)* + CO", "note": "An approximate top stands in for its transition state, so its rate is rough.", "vibrations": "calculated and estimated", "over_its_transition_state_from_the_bound_molecule": {"log10_prefactor_per_second_at_250_C": 15.2, "arrhenius_activation_energy_eV_at_250_C": {"r²SCAN+rVV10": 1.77, "rev-vdW-DF2": 1.54, "optB88-vdW": 1.59, "HSE06-D3(BJ)": 1.49, "ωB97M-V": 1.45}, "log10_rate_constant_per_second": {"r²SCAN+rVV10": [-5.9, -1.9, 0.8, 2.8], "rev-vdW-DF2": [-3.2, 0.3, 2.7, 4.4], "optB88-vdW": [-3.8, -0.2, 2.3, 4.1], "HSE06-D3(BJ)": [-2.6, 0.8, 3.1, 4.8], "ωB97M-V": [-2.1, 1.2, 3.5, 5.1], "spread": [3.8, 3.1, 2.7, 2.3]}}, "log10_reverse_rate_constant_per_second": {"r²SCAN+rVV10": [8.7, 9.4, 9.9, 10.2], "rev-vdW-DF2": [10.1, 10.5, 10.8, 11.0], "optB88-vdW": [10.1, 10.5, 10.8, 11.0], "HSE06-D3(BJ)": [11.2, 11.4, 11.5, 11.6], "ωB97M-V": [10.0, 10.4, 10.7, 10.9], "spread": [2.5, 2.0, 1.6, 1.4]}, "desorption_of_its_by_product": {"log10_prefactor_per_second_at_250_C": 14.0, "arrhenius_activation_energy_eV_at_250_C": {"r²SCAN+rVV10": 0.16, "rev-vdW-DF2": 0.12, "optB88-vdW": 0.25, "HSE06-D3(BJ)": 0.18, "ωB97M-V": 0.18}, "log10_rate_constant_per_second": {"r²SCAN+rVV10": [12.1, 12.5, 12.7, 12.9], "rev-vdW-DF2": [12.5, 12.8, 13.0, 13.1], "optB88-vdW": [11.0, 11.6, 11.9, 12.2], "HSE06-D3(BJ)": [11.8, 12.2, 12.5, 12.7], "ωB97M-V": [11.9, 12.3, 12.6, 12.7], "spread": [1.5, 1.2, 1.1, 0.9]}}, "log10_chance_that_a_colliding_molecule_reacts_before_it_leaves": {"r²SCAN+rVV10": [-13.6, -11.8, -10.6, -9.7], "rev-vdW-DF2": [-13.5, -11.7, -10.5, -9.6], "optB88-vdW": [-8.5, -7.7, -7.2, -6.7], "HSE06-D3(BJ)": [-9.7, -8.7, -7.9, -7.4], "ωB97M-V": [-9.1, -8.2, -7.6, -7.1], "spread": [5.1, 4.1, 3.4, 3.0]}, "log10_rate_per_site_per_second_if_it_were_the_only_reaction": {"r²SCAN+rVV10": [-9.4, -7.8, -6.6, -5.7], "rev-vdW-DF2": [-9.3, -7.7, -6.5, -5.6], "optB88-vdW": [-4.5, -3.7, -3.1, -2.7], "HSE06-D3(BJ)": [-5.5, -4.6, -3.9, -3.4], "ωB97M-V": [-5.0, -4.2, -3.6, -3.1], "spread": [4.9, 4.1, 3.5, 3.0]}}, {"equation": "O–H* + CCTBA → O–Co₂(CO)₆(C₆H₁₀·H)*", "note": "By r²SCAN+rVV10 at 150 °C its product mostly falls back, so its rate rests on the assumed further step, and would be higher if that is quicker.", "vibrations": "calculated and estimated", "over_its_transition_state_from_the_bound_molecule": {"log10_prefactor_per_second_at_250_C": 12.3, "log10_rate_constant_per_second": {"r²SCAN+rVV10": [-4.5, -1.3, 0.9, 2.5], "rev-vdW-DF2": [-3.4, -0.4, 1.7, 3.1], "optB88-vdW": [-3.9, -0.8, 1.3, 2.9], "HSE06-D3(BJ)": [-3.0, 0.0, 2.0, 3.4], "ωB97M-V": [-2.0, 0.7, 2.6, 3.9], "spread": [2.5, 2.0, 1.7, 1.4]}}, "log10_rate_per_site_per_second_if_it_were_the_only_reaction": {"r²SCAN+rVV10": [-11.6, -12.5, -13.1, -13.6], "rev-vdW-DF2": [-13.7, -14.2, -14.6, -14.8], "optB88-vdW": [-8.2, -9.7, -10.8, -11.5], "HSE06-D3(BJ)": [-10.3, -11.4, -12.2, -12.8], "ωB97M-V": [-8.9, -10.3, -11.3, -12.0], "spread": [5.5, 4.5, 3.8, 3.3]}}]}, "run_times": ["placing of the adsorbate's starts, by geometry alone: 6 s on 4 vCPUs (AMD EPYC).", "relaxations with a learned potential, and not DFT, 2 runs (131 atoms): 3 to 74 s each on one shared H100.", "anneals by molecular dynamics, and relaxations with a learned potential, and not DFT, 3 runs (129 to 131 atoms): 25 to 64 s each on one shared H100.", "search for poses with the learned potential PET-MAD-S 1.6.0 and D3 (131 atoms): 1,666 s on 16 vCPUs (Intel Xeon).", "r²SCAN+rVV10 relaxation in our DFT code, with the learned potential PET-MAD choosing the steps, 17 runs (101 to 131 atoms): 36 to 227 s each on 16 vCPUs (AMD EPYC, Intel Xeon).", "r²SCAN+rVV10 single point in our DFT code, with a search for lower electronic states, 19 runs (101 to 131 atoms): 47 to 542 s each on 16 vCPUs (AMD EPYC, Intel Xeon).", "r²SCAN+rVV10 relaxation of a molecule in our DFT code, with the learned potential PET-MAD choosing the steps (30 atoms): 45 s on 16 vCPUs (AMD EPYC).", "r²SCAN+rVV10 single point of a molecule in our DFT code, with a search for lower electronic states (30 atoms): 85 s on 16 vCPUs (AMD EPYC).", "search for the step's paths with the learned potential PET-MAD and D3(BJ), 2 runs (131 atoms): 4,834 to 8,962 s each on 16 vCPUs (AMD EPYC, Intel Xeon).", "first guesses at the step's saddles with the learned potential PET-MAD and D3(BJ), 2 runs (131 atoms): 703 to 707 s each on 16 vCPUs (AMD EPYC).", "searches for saddles and their ends with a learned potential, and not DFT, 6 runs (131 atoms): 31 to 450 s each on one shared H100.", "turning groups about their bonds, with no energies, 2 runs: 3 to 4 s each on 4 vCPUs (AMD EPYC).", "checks of the proposed structures with the learned potential PET-MAD and D3(BJ), 2 runs (131 atoms): 278 to 373 s each on 8 vCPUs (AMD EPYC).", "r²SCAN+rVV10 search for saddles and their ends in our DFT code, with the learned potential PET-MAD choosing the steps, 2 runs (131 atoms): 1,325 to 11,849 s each on 32 vCPUs (AMD EPYC, Intel Xeon).", "rev-vdW-DF2 single point of a molecule in our DFT code, with a search for lower electronic states (30 atoms): 55 s on 16 vCPUs (Intel Xeon).", "optB88-vdW single point of a molecule in our DFT code, with a search for lower electronic states (30 atoms): 40 s on 16 vCPUs (Intel Xeon).", "HSE06-D3(BJ) single point of a molecule in our DFT code, with a search for lower electronic states (30 atoms): 585 s on 16 vCPUs (Intel Xeon).", "ωB97M-V single point of a molecule in our DFT code, with a search for lower electronic states (30 atoms): 1,501 s on 16 vCPUs (Intel Xeon).", "rev-vdW-DF2 single point in our DFT code, with a search for lower electronic states, 5 runs (101 to 131 atoms): 30 to 137 s each on 16 vCPUs (AMD EPYC, Intel Xeon).", "optB88-vdW single point in our DFT code, with a search for lower electronic states, 5 runs (101 to 131 atoms): 29 to 159 s each on 16 vCPUs (AMD EPYC, Intel Xeon).", "HSE06-D3(BJ) single point in our DFT code, with a search for lower electronic states, 4 runs (101 to 131 atoms): 171 to 1,907 s each on 16 vCPUs (AMD EPYC, Intel Xeon).", "ωB97M-V single point in our DFT code, with a search for lower electronic states (101 atoms): 407 s on 16 vCPUs (AMD EPYC).", "rev-vdW-DF2 single points on 3 structures in our DFT code, with a search for lower electronic states (131 atoms): 185 s on 16 vCPUs (Intel Xeon).", "optB88-vdW single points on 3 structures in our DFT code, with a search for lower electronic states (131 atoms): 730 s on 16 vCPUs (Intel Xeon).", "HSE06-D3(BJ) single points on 3 structures in our DFT code, with a search for lower electronic states (131 atoms): 3,215 s on 16 vCPUs (Intel Xeon).", "a run of our DFT code that needed more memory, 5 runs (129 to 131 atoms): 1,425 to 13,472 s each on 16 vCPUs (AMD EPYC, Intel Xeon).", "ωB97M-V single points on 3 structures in our DFT code, with a search for lower electronic states (131 atoms): 9,102 s on 32 vCPUs (Intel Xeon).", "r²SCAN+rVV10 relaxation of a molecule in our DFT code, with the learned potential PET-MAD choosing the steps (2 atoms): 14 s on 8 vCPUs (Intel Xeon).", "r²SCAN+rVV10 single point of a molecule in our DFT code, with a search for lower electronic states (2 atoms): 20 s on 8 vCPUs (Intel Xeon).", "rev-vdW-DF2 single point of a molecule in our DFT code, with a search for lower electronic states (2 atoms): 19 s on 8 vCPUs (Intel Xeon).", "optB88-vdW single point of a molecule in our DFT code, with a search for lower electronic states (2 atoms): 16 s on 8 vCPUs (Intel Xeon).", "HSE06-D3(BJ) single point of a molecule in our DFT code, with a search for lower electronic states (2 atoms): 18 s on 8 vCPUs (Intel Xeon).", "ωB97M-V single point of a molecule in our DFT code, with a search for lower electronic states (2 atoms): 46 s on 8 vCPUs (Intel Xeon).", "HSE06-D3(BJ) single point in our DFT code, with a search for lower electronic states (101 atoms): 13 s on one H200.", "ωB97M-V single point in our DFT code, with a search for lower electronic states (101 atoms): 31 s on one H200.", "rev-vdW-DF2 single points on 4 structures in our DFT code, with a search for lower electronic states (131 atoms): 241 s on 16 vCPUs (AMD EPYC).", "optB88-vdW single points on 4 structures in our DFT code, with a search for lower electronic states (131 atoms): 272 s on 16 vCPUs (AMD EPYC).", "HSE06-D3(BJ) single points on 4 structures in our DFT code, with a search for lower electronic states (131 atoms): 2,696 s on 16 vCPUs (AMD EPYC).", "ωB97M-V single points on 4 structures in our DFT code, with a search for lower electronic states (131 atoms): 6,508 s on 32 vCPUs (AMD EPYC).", "r²SCAN+rVV10 force constants by finite differences in our DFT code, 23 runs (30 to 131 atoms): 57 to 2,645 s each on 16 vCPUs (AMD EPYC, Intel Xeon).", "ωB97M-V single point in our DFT code, with a search for lower electronic states, 3 runs (129 to 131 atoms): 2,327 to 4,113 s each on 32 vCPUs (AMD EPYC, Intel Xeon).", "r²SCAN+rVV10 force constants by finite differences in our DFT code (2 atoms): 74 s on 8 vCPUs (Intel Xeon)."]}